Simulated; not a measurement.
{"series": "Loss of a proton from M(I) with 1 × nitrate, at a net charge of 0", "what_changes": "the element M", "about": "These values are gathered from the members' own records, and the series may have further members that aren't given here. A pair of members is compared in the methods that have both. The methods disagree on it if two put it in opposite orders, each by more than any stated margin, and it's otherwise too close to tell if one is within that margin. Signs are counted likewise. A percentage is null where the mean size is within the margin. Agreement between methods doesn't show that they're right.", "quantities": [{"quantity": "pKa, with 12 outer waters", "methods_and_checks": ["Single points in def2-TZVPD and SMD water, with any CCSD(T) in a local approximation (DLPNO) and near its basis limit, on B3LYP-D4's structures and vibrations of the lowest forms that a learned potential proposed, at 25 °C. Any CCSD(T) has ωB97M-V's outer waters. All methods share their arrangements, which scatter by about 6 kJ/mol a solute, so small differences between members may be chance. Against 183 pKa values of complexes and oxoacids that were measured, or follow from measured constants, ωB97M-V's values with 12 outer waters were 1.6 powers of ten off on average (26% of their mean size), with a mean error of −0.3. The other methods' average misses were: PBE0-D3(BJ) 2.2, r²SCAN-D4 2.6, CCSD(T) 2.1 (on 81). Between like-charged cases that differ only in the ion or the ligand, the 1548 changes were off by 55% of their measured mean size, and 90% of the 1221 of a power of ten or more had the right sign. Within one oxidation state, the 563 changes were off by 80% of their measured mean size, and 85% of the 362 of a power of ten or more had the right sign. The check of ωB97M-V, whose marks were 2 powers of ten, 50% and 85%, was missed. "], "members": [{"member": "Cu", "note": "[Cu(NO₃)(H₂O)₃] ⇌ [Cu(NO₃)(OH)(H₂O)]⁻ + H₂O + H⁺.", "ωB97M-V": 10.1, "PBE0-D3(BJ)": 6.8, "r²SCAN-D4": 7.2}, {"member": "Ag", "note": "[Ag(NO₃)(H₂O)₃] ⇌ [Ag(NO₃)(OH)(H₂O)]⁻ + H₂O + H⁺.", "ωB97M-V": 12.4, "PBE0-D3(BJ)": 11.5, "r²SCAN-D4": 9.3}, {"member": "Au", "note": "[Au(NO₃)(H₂O)] ⇌ [Au(NO₃)(OH)]⁻ + H⁺.", "ωB97M-V": 5.2, "PBE0-D3(BJ)": 4.8, "r²SCAN-D4": 3.6, "CCSD(T)": 4.7}], "agreement": {"margin": 0.5, "all methods": {"on_each_member's_sign": {"agree": 3, "disagree": 0}, "on_each_pair's_order": {"agree": 3, "disagree": 0}}, "PBE0-D3(BJ) against ωB97M-V": {"on_each_member's_sign": {"agree": 3, "disagree": 0}, "on_each_pair's_order": {"agree": 3, "disagree": 0}, "mean_difference": -1.53, "mean_absolute_difference_as_percent_of_the_mean_size": 16.6, "mean_absolute_difference_in_changes_between_members_as_percent_of_their_mean_size": 40.3}, "r²SCAN-D4 against ωB97M-V": {"on_each_member's_sign": {"agree": 3, "disagree": 0}, "on_each_pair's_order": {"agree": 3, "disagree": 0}, "mean_difference": -2.53, "mean_absolute_difference_as_percent_of_the_mean_size": 27.4, "mean_absolute_difference_in_changes_between_members_as_percent_of_their_mean_size": 20.8}}}, {"quantity": "pKa, with no outer waters", "methods_and_checks": ["Single points in def2-TZVPD and SMD water, with any CCSD(T) in a local approximation (DLPNO) and near its basis limit, on B3LYP-D4's structures and vibrations of the lowest forms that a learned potential proposed, at 25 °C. Each species' form was chosen by ωB97M-V, allowing for outer waters, and so needn't be its lowest without them, or in another method. Against 184 pKa values of complexes and oxoacids that were measured, or follow from measured constants, ωB97M-V's values with no outer waters were 3.7 powers of ten off on average (61% of their mean size), with a mean error of −1.6. The other methods' average misses were: PBE0-D3(BJ) 3.7, r²SCAN-D4 3.6, LC-ωPBE-D3(BJ) 3.8, CCSD(T) 4.3 (on 98). Between like-charged cases that differ only in the ion or the ligand, the 1583 changes were off by 91% of their measured mean size, and 87% of the 1256 of a power of ten or more had the right sign. Within one oxidation state, the 564 changes were off by 118% of their measured mean size, and 85% of the 363 of a power of ten or more had the right sign. The check of ωB97M-V, whose marks were 2 powers of ten, 50% and 85%, was missed. "], "members": [{"member": "Cu", "note": "[Cu(NO₃)(H₂O)₃] ⇌ [Cu(NO₃)(OH)]⁻ + 2 H₂O + H⁺.", "ωB97M-V": 5.4, "PBE0-D3(BJ)": 7.4, "r²SCAN-D4": 5.3, "LC-ωPBE-D3(BJ)": 6.6, "CCSD(T)": 3.0}, {"member": "Ag", "note": "[Ag(NO₃)(H₂O)₃] ⇌ [Ag(NO₃)(OH)]⁻ + 2 H₂O + H⁺.", "ωB97M-V": 9.3, "PBE0-D3(BJ)": 10.6, "r²SCAN-D4": 8.7, "LC-ωPBE-D3(BJ)": 10.7, "CCSD(T)": 8.9}, {"member": "Au", "note": "[Au(NO₃)(H₂O)] ⇌ [Au(NO₃)(OH)]⁻ + H⁺.", "ωB97M-V": 3.1, "PBE0-D3(BJ)": 4.3, "r²SCAN-D4": 2.3, "LC-ωPBE-D3(BJ)": 5.6, "CCSD(T)": 4.3}], "agreement": {"margin": 0.5, "all methods": {"on_each_member's_sign": {"agree": 3, "disagree": 0}, "on_each_pair's_order": {"agree": 2, "disagree": 1}}, "PBE0-D3(BJ) against ωB97M-V": {"on_each_member's_sign": {"agree": 3, "disagree": 0}, "on_each_pair's_order": {"agree": 3, "disagree": 0}, "mean_difference": 1.5, "mean_absolute_difference_as_percent_of_the_mean_size": 25.3, "mean_absolute_difference_in_changes_between_members_as_percent_of_their_mean_size": 12.9}, "r²SCAN-D4 against ωB97M-V": {"on_each_member's_sign": {"agree": 3, "disagree": 0}, "on_each_pair's_order": {"agree": 3, "disagree": 0}, "mean_difference": -0.5, "mean_absolute_difference_as_percent_of_the_mean_size": 8.4, "mean_absolute_difference_in_changes_between_members_as_percent_of_their_mean_size": 11.3}, "LC-ωPBE-D3(BJ) against ωB97M-V": {"on_each_member's_sign": {"agree": 3, "disagree": 0}, "on_each_pair's_order": {"agree": 3, "disagree": 0}, "mean_difference": 1.7, "mean_absolute_difference_as_percent_of_the_mean_size": 28.7, "mean_absolute_difference_in_changes_between_members_as_percent_of_their_mean_size": 21.0}, "CCSD(T) against ωB97M-V": {"on_each_member's_sign": {"agree": 3, "disagree": 0}, "on_each_pair's_order": {"agree": 2, "disagree": 1}, "mean_difference": -0.533, "mean_absolute_difference_as_percent_of_the_mean_size": 22.5, "mean_absolute_difference_in_changes_between_members_as_percent_of_their_mean_size": 58.1}}}]}